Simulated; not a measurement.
{"formula": "MnRuRh4", "space_group": "P4/mmm", "property": "relaxed structure and formation energy", "method": {"name": "r²SCAN", "program": "dft", "known_error": "On magnetic metals in our tests, it missed measured formation enthalpies by 0.08 eV per atom and volumes by 2% on average. Its competing phases and elements may have used any of our builds. Put on one zero, their energies agreed within 0.13 meV per atom in nine of ten, but about one magnetic run in fifty ended in another state."}, "notes": ["A learned potential took the relaxation's first steps, and DFT finished it. No distortion of lower symmetry was looked for, except any that an order of spins or orbitals brings, so the crystal may be unstable against one.", "The hull is built from a list of measured and predicted phases of these elements, in the same method. Most of those were relaxed by a learned potential and then loosely by DFT, which in a few left the potential's cell as it was.", "In our tests the cohesive energies of 22 transition metals missed by 0.4 eV per atom on average, and a compound carries its elements' errors in proportion.", "The states at the Fermi level are averaged over about 0.1 eV.", "A label such as Rh1 counts that element's sites, in the structure's order.", "The formation energy is relative to antiferromagnetic δ-Mn (lower in r²SCAN than its usual form), hcp Ru and fcc Rh.", "Our list of phases has no other structure of this formula, so none was compared.", "r²SCAN can give a metal moments that are too large, or that the real one lacks, and can choose the wrong order."], "values": {"formation_energy_eV_per_atom": -0.123, "energy_above_hull_meV_per_atom": 33, "cohesive_energy_eV_per_atom": 5.34, "band_gap_eV": 0.0, "states_at_fermi_level_per_eV_per_atom": 1.03, "unenhanced_sommerfeld_coefficient_mJ_per_K2_per_mol_of_atoms": 2.44, "density_g_per_cm3": 11.55, "volume_Å3_per_atom": 13.6, "magnetic_order": "antiferromagnetic", "kind_of_order_is_decided_in_this_method": true, "net_moment_μB_per_formula_unit": 0.0, "dimensions_of_bonding": 3, "is_polar": false, "nearest_neighbours_Å": {"Mn–Rh": 2.63, "Ru–Rh": 2.66}, "neighbours": {"Mn": "8 Rh at 2.63 Å and 4 Mn at 2.69 Å [cuboctahedron]", "Ru": "8 Rh at 2.66 Å and 4 Ru at 2.69 Å [cuboctahedron]", "Rh1": "4 Ru at 2.66 Å and 8 Rh (4 at 2.69 and 4 at 2.72 Å) [cuboctahedron]", "Rh2": "4 Mn at 2.63 Å and 8 Rh (4 at 2.69 and 4 at 2.72 Å) [cuboctahedron]"}, "lowest_mixture_of_other_formulas": [{"formula": "MnRh7", "space_group": "Fm-3m", "share_of_atoms": 0.667, "formation_energy_eV_per_atom": -0.129, "structure_is_by_analogy": true}, {"formula": "MnRh", "space_group": "Pm-3m", "share_of_atoms": 0.167, "formation_energy_eV_per_atom": -0.42, "structure_is_from": "the Materials Project"}, {"formula": "Ru", "share_of_atoms": 0.167}], "energy_above_that_mixture_meV_per_atom": 33}, "structure": {"cell": {"a": 2.694, "c": 11.24}, "sites": [["Mn", "1a", 0, 0, 0], ["Ru", "1d", 0.5, 0.5, 0.5], ["Rh", "2g", 0, 0, 0.3346], ["Rh", "2h", 0.5, 0.5, 0.1614]], "relaxed_in": "r²SCAN", "before_relaxation": {"source": "a calculated one from the Alexandria database", "space_group": "P4/mmm", "cell": {"a": 2.731, "c": 11.209}, "sites": [["Mn", "1a", 0, 0, 0], ["Ru", "1d", 0.5, 0.5, 0.5], ["Rh", "2g", 0, 0, 0.3342], ["Rh", "2h", 0.5, 0.5, 0.1559]]}}, "run_times": {"relaxation_and_ground_state": ["The learned potential PET-OMat, first guess at the structure, which DFT may not use (6 atoms): 9 s on 4 vCPUs (AMD EPYC).", "r²SCAN single point, 9 runs (spin-polarised): from 9 s (6 atoms, 100 k-points) to 27 s (12 atoms, 300 k-points, light settings) on 4 vCPUs, summing to 2.6 min.", "r²SCAN single point, 8 runs (spin-polarised): from 10 s (12 atoms, 288 k-points, light settings) to 49 s (24 atoms, 200 k-points, light settings) on 16 vCPUs, summing to 2.9 min.", "r²SCAN relaxation, 5 runs (spin-polarised): from 11 s (6 atoms, 484 k-points, 7 steps) to 48 s (24 atoms, 324 k-points, 4 steps) on 16 vCPUs (AMD EPYC), summing to 1.9 min.", "r²SCAN single point with band energies (24 atoms, 324 k-points, bands at 79 k-points, spin-polarised): 72 s on 16 vCPUs (AMD EPYC).", "Together these used 1.8 vCPU-hours."]}}